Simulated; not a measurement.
{"formula": "Ca3La3(BO3)5", "space_group": "P6_3mc", "property": "refractive index and optical absorption", "method": {"name": "r²SCAN by independent particles, moved to HSE06's gap, without excitons, local fields, phonons or spin–orbit coupling", "program": "dft", "known_error": "In our tests on 54 crystals with direct gaps over 1.2 eV, it missed the refractive index measured below the gap by 3% on average, while Abbe numbers were about a quarter too high, and absorption near the edge was often only half the measured."}, "notes": ["r²SCAN misplaces the f levels of La, so the transitions from or to them are unreliable.", "The onsets share the error of HSE06's gap. In our tests on 19 crystals other than halides to which it gave over 6 eV, HSE06 missed the measured gap, mostly an edge of absorption, by 0.65 eV on average, and was usually too narrow.", "The remaining notes are on the crystal's structure and ground state.", "The gap in r²SCAN is typically 20 to 30% too narrow, by our tests."], "caution": "Some of these results are doubtful; see the notes after them.", "structure": {"cell": {"a": 10.52, "c": 6.393}, "sites": [["Ca", "6c", 0.473, 0.527, 0], ["La", "6c", 0.1563, 0.8437, 0.3202], ["B", "2a", 0, 0, 0.4852], ["B", "2b", "1/3", "2/3", 0.3355], ["B", "6c", 0.1989, 0.8011, 0.7863], ["O", "6c", 0.0754, 0.9246, 0.9786], ["O", "6c", 0.2265, 0.7735, 0.9839], ["O", "6c", 0.4096, 0.5904, 0.3351], ["O", "12d", 0.0724, 0.3738, 0.685]], "relaxed_in": "r²SCAN", "starting_structure": "a measured one from the Crystallography Open Database"}, "values": {"refractive_index_at_long_wavelengths": 1.79, "electronic_permittivity": 3.19, "refractive_index_at_589_nm": 1.81, "refractive_index_at_589_nm_by_polarisation": {"across c": 1.81, "along c": 1.79}, "birefringence_at_long_wavelengths": 0.02, "birefringence_at_589_nm": 0.021, "abbe_number": 61, "onset_of_direct_absorption_at_1_per_μm_eV": 6.67, "onset_above_band_gap_eV": 0.13, "onset_of_direct_absorption_at_10_per_μm_eV": 7.04, "direct_absorption_at_589_nm_per_μm": 0, "efficiency_of_an_ideal_solar_cell_0.5_μm_thick_by_direct_absorption_percent": 0.0}, "ground_state": {"method": "r²SCAN", "program": "dft", "energy_above_hull_meV_per_atom": 0, "magnetic_order": "none"}, "notes_on_the_results": {"notes": ["Every transition is moved up by 1.54 eV, which makes the least direct gap 6.54 eV, as in HSE06. That is also its band gap.", "The transition across r²SCAN's least direct gap, at Γ, is weak: its Kane energy 2|p|²/m is 0.05 eV, as a mean over polarisations (0.07 across c and 0.00 along c). That is summed over the 8 transitions within about 0.03 eV of the lowest. The first transition at that point whose mean Kane energy is 1 eV or more lies 1.49 eV higher.", "The polarisations' onsets lie close together: their spread, from where one reaches 1 per μm to where all do, is 0.07 eV.", "Up to 14 eV, the mean ε₂, smoothed, has peaks of 1.0 at 7.3 eV and 5.2 at 10.6 eV.", "Spin–orbit coupling, which is left out, narrows the band gap by 0.06 eV, and may move the onsets by as much."]}, "run_times": {"this_property": ["HSE06 single point with band energies (52 atoms, 12 k-points, bands at 4 k-points): 90 s on 16 vCPUs (AMD EPYC).", "r²SCAN single point with independent-particle optics, 2 runs (52 atoms, 45 k-points): 41 s (1 k-point for the optics, 193 empty bands) and 14 min (241 empty bands) on 16 vCPUs (AMD EPYC).", "Together these used 4.4 vCPU-hours."]}}